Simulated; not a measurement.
{"formula": "Ba2Ca2BiPO", "space_group": "I4mm", "property": "piezoelectric response", "method": {"name": "r²SCAN+rVV10, from the Berry phases and stresses of strained cells, the Born charges and the vibrations at Γ, at 0 K, with the response to a field in r²SCAN", "program": "dft", "known_error": "In our tests of r²SCAN on three crystals like wurtzite, d₃₃ was 2 to 20% from the measured one, and a soft crystal's coefficients, or those whose electrons' and atoms' parts largely cancel, can be much further off."}, "notes": ["The coefficients are the independent ones of one domain, in Voigt's notation, with x along a and y in the plane of a and b. e is for a held strain, and d for a free crystal. Both change sign in the inverted crystal.", "The remaining notes are on the crystal's structure and ground state.", "The ground state's two gaps alone don't show whether spin–orbit coupling has inverted the bands.", "Without spin–orbit coupling, the gap in r²SCAN+rVV10 of a compound of Pb, Bi or Po can be far wider than the real one, as it is in PbTe and Bi₂Te₃.", "With spin–orbit coupling a gap in r²SCAN+rVV10 is usually too narrow, unless the bands are inverted, so it needn't be nearer the real one than the gap without."], "caution": "Some of these results are doubtful; see the notes after them.", "values": {"largest_longitudinal_e_C_per_m2": 0.42, "largest_longitudinal_d_pC_per_N": 7.6, "largest_shear_d_pC_per_N": 8.4, "size_of_hydrostatic_d_pC_per_N": 0.5, "largest_longitudinal_g_mV_m_per_N": 42.3, "largest_thickness_coupling_k2_percent": 1.3, "largest_shear_thickness_coupling_k2_percent": 1.3, "largest_clamped_film_e31f_C_per_m2": 0.4, "largest_harvesting_figure_GPa": 0.93, "e_C_per_m2": {"e15": 0.03, "e31": -0.28, "e33": 0.42}, "d_pC_per_N": {"d15": 1.1, "d31": -3.6, "d33": 7.6}, "elastic_constants_GPa": {"C11": 93.1, "C12": 34.2, "C13": 23.1, "C33": 76.8, "C44": 22.5, "C66": 53.9}}, "structure": {"cell": {"a": 4.769, "c": 17.398}, "sites": [["Ba", "2a", 0, 0, 0], ["Ba", "2a", 0, 0, 0.3401], ["Ca", "4b", 0, 0.5, 0.1563], ["Bi", "2a", 0, 0, 0.7905], ["P", "2a", 0, 0, 0.5407], ["O", "2a", 0, 0, 0.1526]], "relaxed_in": "r²SCAN+rVV10", "starting_structure": "a calculated one from the Open Quantum Materials Database"}, "ground_state": {"method": "r²SCAN+rVV10", "program": "dft", "energy_above_hull_meV_per_atom": 21, "magnetic_order": "none"}, "notes_on_the_results": {"notes": ["The longitudinal e is largest in size along c, at +0.42 C/m². Of that, −0.13 comes from the electrons with the atoms held, and +0.55 from the atoms' shifts.", "A plate's most nearly longitudinal thickness vibration has a coupling k² of up to 1.3%, with the plate's normal along c. Along it, the static permittivity with the cell held is 19.6, and the stiffness against stretching is 77 GPa. A shear thickness vibration's k² is up to 1.3%, with the normal along (x, y, z) = (0.58, 0.00, 0.81). Its motion is along (x, y, z) = (0.80, 0.00, −0.60), with an e of 0.27 C/m² in size and a stiffness at zero field of 30.0 GPa. The static permittivity along that normal is 20.6.", "In a film that its substrate holds in the plane, the transverse coefficient e₃₁,f, which is the charge on its faces for a stretch in the plane, is up to 0.40 C/m² in size, with the film's normal along c. With that normal, e₃₁,f is −0.40 C/m² for any stretch in the plane. Of the −0.40, +0.07 comes from the electrons with the atoms held, and −0.47 from the atoms' shifts, which follow the vibration at 67 cm⁻¹ (78% Ba and 15% Bi, by kinetic energy). The harvesting figure e₃₁,f²/ε is up to 0.93 GPa, with the normal along c, where the film's relative permittivity is 19.9.", "In size, the largest longitudinal d is 7.6 pC/N, along c. The largest voltage coefficient g of a plate with electrodes on its faces, which is d over the free crystal's permittivity, both along its normal, is 42.3 mV m/N, along c. The largest shear coefficient of any cut is 8.4 pC/N in size, with the field along any direction 36° from c, and the shear in a plane that contains the field. The hydrostatic coefficient, which is the polarisation that an equal pressure on all sides gives, is 0.5 pC/N in size. For a field along the polar axis, in whichever sense gives the larger result, the least of the three principal strain coefficients is −3.6 pC/N.", "Spin–orbit coupling more than halves the gap in r²SCAN+rVV10, so these values, which leave it out, may be far off."]}, "run_times": {"this_property": ["r²SCAN+rVV10 finite-difference Γ-point phonons with their ground state (7 atoms, 243 k-points): 1.9 min on 16 vCPUs (Intel Xeon).", "r²SCAN DFPT permittivity and Born charges with their ground state (7 atoms, 243 k-points, further k-points of its own for the field's response): 54 s on 16 vCPUs (Intel Xeon).", "r²SCAN+rVV10 single point with Berry-phase polarisation, 5 runs (7 atoms, 10×10×10 k-mesh): 19 to 47 s each on 16 vCPUs, summing to 2.6 min.", "Together these used 86 vCPU-minutes."]}}